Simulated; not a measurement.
{"formula": "SmSnF7", "space_group": "P2_1/c", "property": "relaxed structure and formation energy", "method": {"name": "r²SCAN", "program": "our DFT code", "known_error": "On compounds of trivalent lanthanides with 4f in the core in our tests, it missed measured volumes by 1.5% and five formation enthalpies by 0.1 eV per atom on average. Its competing phases and elements may have used any of our builds. Put on one zero, their energies agreed within 0.13 meV per atom in nine of ten, but about one magnetic run in fifty ended in another state."}, "notes": ["A learned potential took the relaxation's first steps, and DFT finished it. No distortion of lower symmetry was looked for, except any that an order of spins or orbitals brings, so the crystal may be unstable against one.", "The values with spin–orbit coupling rest on a further run, with no atom moved. All the others leave it out.", "The hull is built from a list of measured and predicted phases of these elements, in the same method. Most of those were relaxed by a learned potential and then loosely by DFT, which in a few left the potential's cell as it was.", "A label such as F1 counts that element's sites, in the structure's order.", "The formation energy is relative to rhombohedral Sm, grey Sn and F₂ molecules.", "Sm is calculated as trivalent, with its 4f electrons held in the core, so their moment and levels are left out. Its PAW file is pslibrary's, regenerated with an added f projector that was set by agreement with VASP.", "Holding 4f in the core leaves false steps in formation energy from one lanthanide to the next. The energy above the hull mostly cancels these steps. A frozen 4f shell overstates the lanthanides' contraction. In our r²SCAN tests against measured cells, insulators' volumes were typically 2% too large with Pr or Nd and 1 to 2% too small with Dy to Tm, against 0.5% too large with Y, La or Lu. Sm's empty 4f level may really lie below the conduction band, and narrow the gap.", "The gap in r²SCAN is usually too narrow, unless a real 4f level lies inside it.", "Its values with spin–orbit coupling are our DFT code's without it, plus the changes that VASP finds in r²SCAN, since our DFT code can't add it with our PAW files that hold 4f electrons in the core."], "caution": "Some of these results are doubtful; see the notes after them.", "structure": {"cell": {"a": 9.046, "b": 5.63, "c": 12.172, "beta": 117.96}, "sites": [["Sm", "4e", 0.1877, 0.2413, 0.265], ["Sn", "4e", 0.2726, 0.7445, 0.0425], ["F", "4e", 0.027, 0.7394, 0.9464], ["F", "4e", 0.035, 0.5935, 0.7316], ["F", "4e", 0.2572, 0.5483, 0.1713], ["F", "4e", 0.2708, 0.0255, 0.1382], ["F", "4e", 0.2814, 0.0487, 0.4563], ["F", "4e", 0.2893, 0.5515, 0.4175], ["F", "4e", 0.4822, 0.231, 0.3611]], "relaxed_in": "r²SCAN", "before_relaxation": {"source": "a calculated one from the Materials Project", "space_group": "P2_1/c", "cell": {"a": 9.047, "b": 5.628, "c": 12.176, "beta": 117.96}, "sites": [["Sm", "4e", 0.1874, 0.2411, 0.265], ["Sn", "4e", 0.2728, 0.7449, 0.0428], ["F", "4e", 0.0264, 0.7389, 0.9463], ["F", "4e", 0.0363, 0.596, 0.7317], ["F", "4e", 0.2568, 0.5489, 0.1719], ["F", "4e", 0.2709, 0.0278, 0.1381], ["F", "4e", 0.283, 0.049, 0.4565], ["F", "4e", 0.2888, 0.5509, 0.417], ["F", "4e", 0.4816, 0.2328, 0.3602]]}}, "values": {"formation_energy_eV_per_atom": -3.514, "energy_above_hull_meV_per_atom": 0, "band_gap_eV": 6.24, "gap_is_direct": true, "least_direct_gap_eV": 6.24, "density_g_per_cm3": 4.88, "volume_Å3_per_atom": 15.21, "magnetic_order_without_4f_moments": "none", "formation_energy_with_spin_orbit_eV_per_atom": -3.507, "band_gap_with_spin_orbit_eV": 6.24, "least_direct_gap_with_spin_orbit_eV": 6.24, "dimensions_of_bonding": 3, "is_polar": false, "nearest_neighbours_Å": {"Sn–F": 1.96, "Sm–F": 2.24}, "neighbours": {"Sm": "8 F at 2.24 to 2.40 Å", "Sn": "6 F (1 at 1.96, 3 at 1.97 and 2 at 1.98 Å) [SnF₆ octahedron]", "F1, F3, F4, F5, F6 and F7": "1 Sn at 1.96 to 1.98 Å and 1 Sm at 2.31 to 2.40 Å", "F2": "2 Sm at 2.24 and 2.26 Å (145° apart)"}, "lowest_mixture_of_other_formulas": [{"formula": "SnF4", "space_group": "I4/mmm", "share_of_atoms": 0.556, "formation_energy_eV_per_atom": -2.623, "structure_is_from": "the Materials Project"}, {"formula": "SmF3", "space_group": "Pnma", "share_of_atoms": 0.444, "formation_energy_eV_per_atom": -4.491, "structure_is_from": "the Materials Project"}], "energy_above_that_mixture_meV_per_atom": -61}, "notes_on_the_results": {"notes": ["Through its 8 F, Sm shares corners with 2 Sm and 6 Sn. Through its 6 F, Sn shares corners with 6 Sm.", "Learned potentials relaxed some other structures of this formula and put them higher, and DFT didn't calculate them, so one may still be lower. The nearest is in space group P2_1, and is estimated to lie about 10 meV per atom higher.", "The relaxed crystal is itself among the listed phases, one from the Materials Project, and the Materials Project or the COD lists a sample in its space group.", "No moments survive from a start with parallel spins.", "The band gap is direct, at Γ.", "In VASP's r²SCAN, the gap with spin–orbit coupling is 6.24 eV, against 6.24 eV without it."]}, "run_times": {"relaxation_and_ground_state": ["The learned potential PET-OMat, first guess at the structure, which DFT may not use (36 atoms): 9 s on 4 vCPUs (Intel Xeon).", "Our DFT code, r²SCAN single point, 2 runs (36 atoms): 16 s (24 k-points, spin-polarised) and 20 s (72 k-points) on 16 vCPUs (AMD EPYC).", "Our DFT code, r²SCAN relaxation (36 atoms, 24 k-points, 6 steps): 20 s on 16 vCPUs (AMD EPYC).", "Our DFT code, r²SCAN single point with band energies, 2 runs (36 atoms, 24 k-points): 10 s (bands at 5 k-points) and 30 s (bands at 55 k-points) on 16 vCPUs (AMD EPYC)."]}}